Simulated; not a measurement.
{"formula": "Pb2CoTeO6", "space_group": "R-3", "property": "band gap", "method": {"name": "HSE06, without phonons or spin–orbit coupling, but for the values that name the coupling", "program": "dft", "known_error": "In our tests on 44 magnetic insulators of 3d metals, HSE06 missed the measured gap, mostly an edge of absorption, by 0.7 eV on average, and was usually too wide."}, "notes": ["Whether the gap is direct is judged in the zone of the magnetic cell, which is twice as large as the crystal's primitive cell and folds its bands.", "Excitations within a partly filled d shell can absorb light far below this gap.", "That is with the moments along c, and is only an estimate, since a magnet's band edges may be other states in the two methods.", "The remaining notes are on the crystal's structure and ground state.", "r²SCAN+U can choose the wrong magnetic order, or give one to a crystal that really has none."], "caution": "The crystal's structure or ground state is in some doubt; see the notes after the results.", "structure": {"cell": {"a": 5.706, "c": 13.754}, "sites": [["Pb", "6c", 0, 0, 0.2529], ["Co", "3a", 0, 0, 0], ["Te", "3b", 0, 0, 0.5], ["O", "18f", 0.0192, 0.4615, 0.2481]], "relaxed_in": "r²SCAN+U (U = 2.3 eV on Co)", "starting_structure": "a calculated one from the Materials Project"}, "values": {"band_gap_eV": 3.36, "gap_type": "indirect", "least_direct_gap_eV": 3.51, "band_gap_with_spin_orbit_eV": 3.36, "sizes_of_the_largest_moments_within_atomic_spheres_μB": {"Co": 2.64}}, "measured": ["Measured on Pb2CoTeO6 (monoclinic ordered double perovskite, P21/c): ordered moment 2.43 μB (for Co, 5 K, neutron powder diffraction).", "Measured on Pb2CoTeO6 (P21/c): ordered moment 2.43 μB (for Co, at 5 K, by neutron diffraction, on a powder)."], "ground_state": {"method": "r²SCAN+U", "program": "dft", "energy_above_hull_meV_per_atom": 28, "band_gap_eV": 2.57, "band_gap_with_spin_orbit_eV": 2.56, "magnetic_order": "antiferromagnetic"}, "notes_on_the_results": {"notes": ["Spin–orbit coupling doesn't change the gap in r²SCAN+U on this structure, and so is taken not to change HSE06's.", "The remaining notes are on the crystal's structure and ground state.", "In its magnetic order, a distortion shifts atoms by up to 0.01 Å, which is averaged out in the structure that is given."]}, "run_times": {"this_property": ["HSE06 single point with band energies (20 atoms, 36 k-points, bands at 10 k-points, spin-polarised): 96 s on 16 vCPUs (AMD EPYC)."]}}